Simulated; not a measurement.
{"material": "amorphous SiO₂/largely crystalline HfO₂ with an oxide layer of 75% V and 25% Zr", "family": "dipole layers between amorphous silica and largely crystalline hafnia", "design": {"dopant": "Zr", "codopant": "V", "share": 75}, "added_cations_1e14_per_cm2": {"V": 5.44, "Zr": 1.81}, "method": "Learned potentials made this structure. NEP89 quenched the two films, and PET-MAD relaxed them, and then, with every mass set to 25 u, melted the middle of the stack at 5000 K, held it at 3200 K for 4.5 ps, cooled it to 1400 K in 9 ps and then to 100 K, and relaxed it. r²SCAN at 500 eV (PAW, Γ point, dipole correction) then relaxed it for up to 12 steps, towards 0.12 eV/Å. Atoms tagged 0 stayed where the potentials put them, and those tagged 2 moved as one body. The undoped stacks' and crystalline oxides' values were calculated beforehand in the DFT code, with the same PAW files. A threshold shift is the vacuum step of a blank, which is the same stack with a layer of HfO₂, less this stack's.", "check_against_measurements": "This method missed its check: for six elements, differences between mean shifts were 0.32 V off, where 0.25 was allowed and predicting no change gives 0.44. That supports a large change's direction, and not its size. The other quantities are unchecked. No measured shift was compared for V. No measured shift was compared for Zr.", "limits": "There is no silicon channel, gate metal or fixed charge, and the layer was put at the interface by hand. The potentials have no explicit long-range electrostatics. PET-MAD's energies favour large dipoles more than r²SCAN's do, so it probably exaggerates differences between layers. The slab's free faces can set its gap. The melt's height is fixed by an assumed volume for each oxide, which the added thickness mostly repeats.", "note": "This is one small glass. Its step scatters from glass to glass by 0.6 to 1.2 V, depending on the layer, so only the mean of many is a prediction. A state's shares are as the DFT code divides it among the atoms, and another division would give other shares.", "zero_of_the_shifts": "The blank only adds HfO₂ to HfO₂, which should shift nothing, yet its vacuum step lies 0.26 ± 0.05 V from that of the stack with no layer, for an unknown cause. So the zero of these shifts is unsure by about that much, and those from the blank were mostly more negative than the measured ones. This layer's mean shift is negative from the blank and positive from the stack with no layer, so the calculation doesn't show which way it moves a threshold.", "threshold_shift_of_all_cells_V": {"mean": -0.141, "standard_error": 0.065, "cells": 125, "mean_from_the_stack_with_no_layer": 0.126}, "r2SCAN": {"vacuum_step_hafnia_less_silica_eV": -0.569, "slab_gap_eV": 1.992, "highest_filled_state_shares": {"O": 0.95, "Si": 0.0, "Hf": 0.05, "V": 0.0, "Zr": 0.0}, "lowest_empty_state_shares": {"O": 0.26, "Si": 0.0, "Hf": 0.01, "V": 0.7, "Zr": 0.02}, "threshold_shift_V": -1.253, "largest_force_left_eV_per_angstrom": 0.478, "dopants": {"V": {"effective_coordination_number": 3.74, "oxygen_bond_angstrom": 1.706, "share_of_its_oxygens_on_Si": 0.23, "share_of_its_oxygens_on_Hf": 0.41}, "Zr": {"effective_coordination_number": 5.97, "oxygen_bond_angstrom": 2.108, "share_of_its_oxygens_on_Si": 0.0, "share_of_its_oxygens_on_Hf": 0.73}}, "Si_O_Si_bridges": 45, "oxygens_on_one_Si": 6, "O_O_bonds": 0}, "structure_from_the_learned_potentials": {"cell_angstrom": [10.5, 10.5, 30.0], "elements": "O O Si O O O O O O Si Si Si Si O O Si O Si O O O Si Si O O Si O O Si O O O O Si O Si Si O O Si O O O O O O O O Si O O O Si O O O O Si Si Si Si O Si Si O O O O O Si O O Hf O O Hf O Hf Hf O O O Hf Hf O O Hf O Hf O Hf O O O Hf O Hf O O O O O Hf O O O O O O O O O O O O O O O O Hf O O Hf Hf O O O Hf O O Hf Hf O O O Hf O O Hf Hf O Hf Hf Hf O V O O O O O V O Zr V O Zr O V O O V O O O O O O O O V", "tags": "110010010100100011101110111010101001111001101001011001010110000100111010212121212121211122222212111112212222111211112111111211222211222212212122111111111111111111111111111", "positions_angstrom": [[5.976, 3.243, 13.162], [4.51, 8.477, 10.039], [0.344, 5.976, 6.328], [9.718, 9.804, 5.517], [3.177, 4.619, 9.744], [4.152, 6.838, 8.015], [7.251, 0.693, 5.401], [6.843, 4.95, 11.474], [0.529, 8.757, 7.636], [7.047, 10.323, 11.483], [0.458, 9.596, 9.008], [3.5, 6.407, 6.588], [2.843, 5.266, 11.198], [6.832, 5.11, 6.878], [0.654, 3.058, 8.06], [5.507, 4.121, 6.747], [7.005, 10.443, 9.871], [9.373, 8.36, 11.277], [7.984, 5.502, 9.288], [6.113, 8.684, 8.021], [0.714, 2.393, 10.613], [4.076, 3.294, 9.4], [8.286, 5.372, 10.867], [4.323, 5.068, 6.131], [0.349, 8.315, 12.014], [1.828, 8.3, 11.317], [3.883, 2.232, 16.661], [5.189, 3.599, 8.255], [1.278, 2.045, 9.13], [5.562, 2.706, 5.875], [5.148, 7.435, 12.417], [8.28, 10.356, 7.604], [7.271, 1.189, 12.302], [6.818, 10.139, 8.288], [4.544, 0.043, 5.485], [0.325, 3.52, 11.719], [4.777, 6.872, 13.876], [5.557, 9.912, 11.965], [9.646, 9.048, 9.82], [5.759, 1.071, 6.038], [3.595, 9.379, 7.635], [2.388, 6.802, 11.025], [2.927, 2.138, 9.103], [9.48, 6.137, 7.258], [1.562, 4.545, 11.858], [8.721, 3.647, 7.609], [3.735, 7.748, 5.626], [1.707, 9.145, 9.94], [0.486, 8.895, 6.001], [9.437, 4.279, 11.299], [8.804, 6.843, 11.308], [1.92, 6.02, 6.806], [4.563, 8.34, 8.439], [7.98, 2.009, 14.648], [1.916, 9.595, 5.557], [5.026, 2.993, 10.699], [0.292, 7.362, 5.432], [4.549, 8.719, 11.633], [5.54, 4.049, 11.845], [8.717, 0.44, 6.133], [3.476, 9.358, 6.007], [0.119, 4.393, 5.85], [10.071, 3.192, 6.844], [6.723, 1.899, 13.658], [9.642, 1.796, 6.131], [0.574, 0.648, 8.632], [3.03, 9.018, 12.153], [0.26, 2.788, 13.183], [4.206, 4.987, 12.081], [8.234, 5.179, 7.745], [8.219, 9.285, 11.942], [5.866, 0.78, 7.634], [6.539, 6.017, 23.072], [1.02, 8.339, 18.131], [4.79, 7.13, 22.781], [6.472, 6.826, 19.093], [6.538, 4.644, 24.544], [4.783, 4.379, 20.505], [1.291, 3.353, 24.172], [6.506, 8.566, 20.075], [3.041, 4.644, 24.543], [6.454, 0.545, 20.953], [8.29, 8.604, 24.168], [3.136, 1.795, 19.211], [1.292, 9.859, 22.585], [10.278, 3.327, 16.031], [8.417, 4.354, 20.434], [6.697, 3.275, 20.625], [3.039, 6.017, 23.07], [3.039, 9.894, 24.544], [10.04, 0.77, 23.068], [10.04, 4.647, 24.545], [3.04, 2.203, 24.599], [6.54, 7.453, 24.597], [0.902, 10.031, 16.912], [1.291, 4.608, 22.588], [8.458, 2.337, 16.54], [10.153, 3.185, 20.454], [4.721, 5.767, 18.997], [10.106, 5.704, 20.879], [3.324, 8.377, 20.303], [8.288, 4.608, 22.589], [8.29, 3.353, 24.172], [9.462, 8.3, 20.301], [10.04, 2.205, 24.596], [3.039, 7.453, 24.595], [4.79, 1.882, 22.782], [10.04, 7.456, 24.596], [5.53, 1.202, 14.575], [7.611, 4.272, 16.07], [4.688, 8.083, 18.079], [8.288, 9.858, 22.584], [8.435, 2.948, 18.601], [9.875, 0.536, 20.909], [4.823, 3.001, 19.015], [1.443, 0.682, 18.558], [8.289, 7.133, 22.78], [1.366, 5.786, 18.965], [8.239, 5.807, 19.059], [6.528, 1.786, 19.246], [3.261, 0.659, 20.875], [6.459, 5.795, 20.891], [10.048, 1.52, 19.214], [6.539, 0.768, 23.072], [9.799, 0.912, 17.139], [3.033, 5.754, 20.869], [10.039, 9.896, 24.538], [1.291, 8.604, 24.168], [4.789, 9.855, 22.587], [1.291, 1.885, 22.781], [8.221, 9.737, 20.555], [1.347, 4.393, 20.496], [4.791, 4.606, 22.586], [6.541, 2.203, 24.598], [6.54, 9.894, 24.543], [4.79, 8.601, 24.17], [4.117, 10.189, 16.409], [8.29, 1.884, 22.78], [3.039, 0.768, 23.072], [3.065, 6.997, 19.01], [1.289, 7.133, 22.78], [4.696, 9.758, 20.472], [10.039, 6.019, 23.072], [4.791, 3.352, 24.17], [6.542, 1.74, 17.091], [9.505, 7.438, 16.163], [8.722, 7.867, 17.593], [1.525, 3.305, 18.51], [6.394, 6.482, 16.966], [0.629, 6.676, 15.016], [6.63, 9.448, 16.694], [6.996, 5.73, 15.618], [2.984, 3.213, 20.689], [10.093, 6.991, 19.058], [0.902, 2.64, 14.845], [3.178, 6.578, 13.985], [1.219, 4.656, 17.031], [5.764, 5.662, 14.343], [2.181, 7.144, 15.332], [8.183, 0.493, 19.03], [8.281, 6.818, 15.061], [5.037, 1.195, 16.263], [10.03, 8.977, 15.727], [2.095, 3.738, 15.264], [1.302, 1.101, 15.363], [5.027, 8.02, 14.997], [2.649, 6.233, 16.785], [10.156, 5.92, 17.107], [2.157, 8.778, 15.659], [4.827, 0.509, 18.846], [5.183, 8.801, 16.564]]}, "structure_after_r2SCAN": {"cell_angstrom": [10.5, 10.5, 30.0], "elements": "O O Si O O O O O O Si Si Si Si O O Si O Si O O O Si Si O O Si O O Si O O O O Si O Si Si O O Si O O O O O O O O Si O O O Si O O O O Si Si Si Si O Si Si O O O O O Si O O Hf O O Hf O Hf Hf O O O Hf Hf O O Hf O Hf O Hf O O O Hf O Hf O O O O O Hf O O O O O O O O O O O O O O O O Hf O O Hf Hf O O O Hf O O Hf Hf O O O Hf O O Hf Hf O Hf Hf Hf O V O O O O O V O Zr V O Zr O V O O V O O O O O O O O V", "tags": "110010010100100011101110111010101001111001101001011001010110000100111010212121212121211122222212111112212222111211112111111211222211222212212122111111111111111111111111111", "positions_angstrom": [[5.973, 3.37, 13.145], [4.504, 8.466, 10.045], [0.344, 5.976, 6.328], [9.718, 9.804, 5.517], [3.154, 4.671, 9.714], [4.152, 6.838, 8.015], [7.251, 0.693, 5.401], [6.745, 5.094, 11.442], [0.529, 8.757, 7.636], [7.036, 10.378, 11.464], [0.458, 9.596, 9.008], [3.5, 6.407, 6.588], [2.771, 5.306, 11.167], [6.832, 5.11, 6.878], [0.654, 3.058, 8.06], [5.507, 4.121, 6.747], [7.006, 10.453, 9.854], [9.346, 8.418, 11.278], [7.938, 5.562, 9.259], [6.113, 8.684, 8.021], [0.619, 2.416, 10.609], [4.053, 3.338, 9.401], [8.204, 5.459, 10.842], [4.323, 5.068, 6.131], [0.319, 8.364, 12.01], [1.794, 8.346, 11.318], [3.873, 2.76, 15.84], [5.189, 3.599, 8.255], [1.248, 2.054, 9.153], [5.562, 2.706, 5.875], [4.952, 7.523, 12.532], [8.28, 10.356, 7.604], [7.241, 1.296, 12.195], [6.818, 10.139, 8.288], [4.544, 0.043, 5.485], [0.21, 3.583, 11.67], [4.403, 7.052, 13.97], [5.555, 9.936, 11.935], [9.636, 9.069, 9.808], [5.759, 1.071, 6.038], [3.595, 9.379, 7.635], [2.343, 6.851, 11.018], [2.899, 2.172, 9.15], [9.48, 6.137, 7.258], [1.467, 4.584, 11.779], [8.721, 3.647, 7.609], [3.735, 7.748, 5.626], [1.702, 9.154, 9.924], [0.486, 8.895, 6.001], [9.343, 4.349, 11.22], [8.736, 6.919, 11.296], [1.92, 6.02, 6.806], [4.563, 8.34, 8.439], [7.829, 2.066, 14.641], [1.916, 9.595, 5.557], [4.992, 3.076, 10.71], [0.292, 7.362, 5.432], [4.497, 8.783, 11.63], [5.471, 4.162, 11.844], [8.717, 0.44, 6.133], [3.476, 9.358, 6.007], [0.119, 4.393, 5.85], [10.071, 3.192, 6.844], [6.657, 1.962, 13.556], [9.642, 1.796, 6.131], [0.574, 0.648, 8.632], [2.975, 9.132, 12.114], [0.023, 2.94, 13.157], [4.102, 5.042, 12.087], [8.234, 5.179, 7.745], [8.228, 9.38, 11.95], [5.866, 0.78, 7.634], [6.049, 6.11, 23.107], [0.124, 8.527, 17.95], [4.3, 7.224, 22.816], [6.074, 6.936, 19.116], [6.048, 4.737, 24.579], [4.318, 4.433, 20.529], [0.802, 3.447, 24.207], [5.976, 8.67, 20.098], [2.551, 4.738, 24.578], [5.961, 0.651, 20.97], [7.8, 8.697, 24.203], [2.615, 1.84, 19.346], [0.803, 9.952, 22.62], [9.846, 3.51, 16.037], [7.923, 4.424, 20.481], [6.181, 3.343, 20.588], [2.549, 6.11, 23.105], [2.55, 9.987, 24.579], [9.55, 0.864, 23.103], [9.55, 4.74, 24.58], [2.55, 2.297, 24.634], [6.05, 7.546, 24.632], [0.381, 10.222, 16.874], [0.802, 4.701, 22.623], [8.032, 2.513, 16.56], [9.685, 3.279, 20.505], [4.352, 5.83, 19.017], [9.622, 5.79, 20.914], [2.817, 8.49, 20.187], [7.798, 4.702, 22.624], [7.8, 3.446, 24.207], [8.846, 8.351, 20.357], [9.55, 2.298, 24.631], [2.549, 7.546, 24.63], [4.3, 1.975, 22.817], [9.55, 7.549, 24.631], [5.45, 1.151, 14.316], [7.22, 4.371, 16.008], [4.205, 8.184, 17.986], [7.798, 9.951, 22.619], [7.97, 3.069, 18.638], [9.365, 0.622, 20.917], [4.26, 3.065, 18.988], [0.956, 0.806, 18.586], [7.8, 7.226, 22.816], [0.887, 5.993, 19.02], [7.792, 5.871, 19.098], [5.992, 1.852, 19.202], [2.744, 0.717, 20.952], [6.016, 5.87, 20.922], [9.541, 1.638, 19.243], [6.05, 0.861, 23.106], [9.344, 1.096, 17.166], [2.604, 5.835, 20.867], [9.549, 9.99, 24.573], [0.801, 8.697, 24.203], [4.3, 9.948, 22.622], [0.802, 1.978, 22.816], [7.704, 9.876, 20.582], [0.86, 4.523, 20.524], [4.301, 4.699, 22.621], [6.051, 2.296, 24.633], [6.051, 9.988, 24.578], [4.301, 8.694, 24.205], [3.702, 10.654, 16.359], [7.8, 1.977, 22.815], [2.55, 0.861, 23.107], [2.706, 6.994, 19.018], [0.8, 7.226, 22.814], [4.207, 9.823, 20.534], [9.549, 6.112, 23.107], [4.301, 3.446, 24.205], [6.103, 1.898, 17.032], [9.033, 7.719, 16.33], [8.062, 8.022, 17.667], [1.04, 3.49, 18.548], [6.006, 6.506, 17.048], [0.252, 6.922, 15.085], [6.11, 9.655, 16.756], [6.608, 5.861, 15.662], [2.485, 3.308, 20.754], [9.554, 7.09, 19.123], [0.506, 2.856, 14.869], [2.796, 6.777, 14.015], [0.716, 4.855, 17.076], [5.324, 5.801, 14.455], [1.796, 7.342, 15.396], [7.677, 0.603, 19.02], [7.878, 6.99, 15.187], [4.78, 1.473, 15.897], [9.475, 9.228, 15.696], [1.641, 3.993, 15.335], [0.913, 1.331, 15.409], [4.584, 8.228, 15.077], [2.2, 6.399, 16.864], [9.647, 6.091, 17.151], [1.796, 8.976, 15.794], [4.301, 0.574, 18.933], [4.633, 9.129, 16.592]]}, "run_times": ["melt and quench of 2 cells with the learned potential PET-MAD, 64 runs (171 atoms): 2,370 to 6,006 s each on 4 vCPUs (AMD EPYC, Intel Xeon).", "r²SCAN relaxation, 128 runs (171 atoms): 114 to 1,258 s each on 16 vCPUs (AMD EPYC, Intel Xeon).", "HSE06 single point, 3 runs (171 atoms): 1,173 to 1,382 s each on 16 vCPUs (Intel Xeon)."]}